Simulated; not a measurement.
{"formula": "RbTlCdBr4", "space_group": "P2_1/m", "property": "Bader charges", "method": {"name": "r²SCAN+rVV10, with Bader's analysis of the density", "program": "our DFT code", "known_error": "In our tests on over 100 crystals, our DFT code's and VASP's mean charges of an element differed by 0.01 e in the median, and by about 0.3 e at most, in perchlorates, where our DFT code's match a calculation with all the electrons."}, "notes": ["A Bader charge is not an oxidation state: in a salt it's usually smaller, and in an alloy it also counts how the atoms share the space.", "Our own script averages the atoms' charges, and gives any maximum of the density on a bond between two like atoms of a non-metal or metalloid to those atoms.", "The values leave out spin–orbit coupling.", "The remaining notes are on the crystal's structure and ground state.", "Without spin–orbit coupling, the gap in r²SCAN+rVV10 of a halide of Tl or Pb is typically about 10% too narrow."], "values": {"mean_charges_e": {"Rb": 0.86, "Tl": 0.7, "Cd": 0.99, "Br": -0.64}, "mean_basin_volumes_Å3": {"Rb": 29.2, "Tl": 32.2, "Cd": 20.1, "Br": 41.0}}, "structure": {"cell": {"a": 7.453, "b": 7.465, "c": 9.339, "beta": 108.11}, "sites": [["Rb", "2e", 0.2456, 0.25, 0.4387], ["Tl", "2e", 0.2783, 0.25, 0.9455], ["Cd", "2e", 0.7291, 0.25, 0.8124], ["Br", "2e", 0.9162, 0.25, 0.6209], ["Br", "2e", 0.9227, 0.25, 0.0942], ["Br", "4f", 0.5143, 0.0124, 0.252]], "relaxed_in": "r²SCAN+rVV10", "starting_structure": "a calculated one from the Alexandria database"}, "ground_state": {"method": "r²SCAN+rVV10", "program": "our DFT code", "energy_above_hull_meV_per_atom": 49, "magnetic_order": "none"}, "run_times": {"this_property": ["Our DFT code, r²SCAN+rVV10 single point with Bader charges (14 atoms, 90 k-points): 11 s on 16 vCPUs (Intel Xeon)."]}}